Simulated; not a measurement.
{"molecule": "Se(vinyl)", "what": "The cross section and rate for the ionisation of vinylselenium by electrons, with its polarisability, in the gas", "formula": "C2H3Se", "ligands": {"vinyl": "vinyl"}, "about": "Each species is calculated as one molecule in vacuum, in its lowest form found. Molecules are chosen to fill series, and some have never been made.", "series": ["The ions of M(vinyl), in the gas", "The ions of SeX, in the gas"], "method": {"structure": "The lowest form found of the neutral, a doublet, from starts that the learned potential OrbMol-v2 proposed. It was relaxed in ωB97X-D3(BJ), in PySCF.", "cross_section": "The binary-encounter-Bethe (BEB) model of Kim and Rudd (Phys. Rev. A 50, 3954), a formula with no fitted constant, on the binding and kinetic energies of Hartree–Fock orbitals from PySCF 2.15.1. Those are in def2-TZVP. The level with the largest share (95%) of the orbital that ωB97X-D3(BJ)'s ion lacks is moved to ωB97M-V's vertical ionisation energy, as is any that lies above that, and the others keep Hartree–Fock's energies, which are often too deep. The rates depend strongly on those levels, so they're rougher than the peak. It's the total over all the ions that a collision gives, but leaves out excitation followed by autoionisation. Orbitals of like energies are listed together. Atoms beyond Ne have that basis uncontracted, and SBKJC core potentials, after Huo and Kim (Chem. Phys. Lett. 319, 576). Ionisation from those cores is left out.", "on_G₀W₀'s_levels": "The same sum, on ωB97X-D3(BJ)'s orbitals in that basis, with their binding energies from PySCF's G₀W₀ (density-fitted, by analytic continuation), and with no level moved. Each estimates a band of the photoelectron spectrum, without spin–orbit coupling, though beyond about 20 eV a real band often breaks up into satellites. Levels that DFT puts deeper than 40 eV only keep DFT's energies, and are marked so. A level's make-up is Löwdin's, in the free atoms' orbitals. Each spin has levels of its own, which only roughly stand for the ion's multiplets.", "dipole_and_polarisability": "ωB97M-V without its VV10 term, in PySCF, with all electrons in x2c-TZVPPall and diffuse functions. The polarisability is the electronic part alone, from the dipole in small static fields."}, "checks_against_measurements": ["On 13 measured peak cross sections of main-group molecules (etchants, CO2 and halides of Si, Ga, Ge and Sn), BEB on Hartree–Fock's levels is off by a mean of 1.54 Å² (20.6%), and it misses the limits that were set beforehand (20% in values, 50% in their differences, and 85% of those with the right sign). Its mean signed error is -9.8%, and its largest is 3.71 Å². Its differences between related molecules are 38% off, and 10 of the 11 that are clearly not zero have the right sign. On those 13, BEB on G₀W₀'s levels is off by 22.7%, and misses the limits too. On 7 more (alcohols, oxides of nitrogen and C2H2), which are too few to judge, the two are off by 12.5% and 20.6%, or 16.1% and 19.5% with a rough value for SiMe4.", "The rates, and the cross sections away from the peak, aren't checked.", "On 240 measured photoelectron bands up to 20 eV, of 50 small closed-shell molecules with no metal (matched in order), G₀W₀ is off by a mean of 0.24 eV (1.6%) and at most 1.0 eV, which passes the limit of 3% that was set beforehand. On 58 measured first bands of closed shells, many with heavy atoms, G₀W₀ is off by a mean of 0.15 eV (1.3%) and at most 0.5 eV, which passes the limit of 3% that was set beforehand. Radicals' aren't checked.", "On 16 measured polarisabilities (of hydrides, halides, three metallocenes and OsO4), ωB97M-V is off by a mean of 0.31 Å³ (3.6%), which passes the limit of 6% that was set beforehand, as do its trends. It had no case like this one, so this counts as unchecked."], "vertical_ionisation_energy_eV": {"ωB97M-V": 8.69, "PBE0-D3(BJ)": 8.63, "r²SCAN-D4": 8.62, "B2GP-PLYP-D3(BJ)": 8.64, "CCSD(T)": 8.74}, "Hartree–Fock_orbitals_[binding_eV,kinetic_eV,electrons]": [[8.9, 16.5, 1, "moved to the ionisation energy"], [9.4, 16.8, 1], [10.2, 23.1, 1], [11.6, 25.5, 1], [12.6, 20.8, 1], [12.8, 25.9, 2], [15.9, 30.3, 2], [17.6, 28.4, 2], [20.5, 27.2, 1], [20.9, 30.9, 1], [23.7, 24.4, 1], [25.5, 20.9, 1], [29.2, 36.8, 2], [306.4, 435.9, 4]], "BEB_cross_section_Å²": {"10 eV": 0.241, "12 eV": 0.88, "15 eV": 2.14, "20 eV": 4.11, "30 eV": 6.75, "50 eV": 8.67, "70 eV": 8.87, "100 eV": 8.38, "200 eV": 6.37, "500 eV": 3.62, "1000 eV": 2.16}, "its_peak": {"eV": 64, "Å²": 8.89}, "BEB_rate_coefficient_for_Maxwellian_electrons_m³_per_s": {"kT = 2 eV": {"value": 4.3e-16, "with_the_methods'_highest_and_lowest_ionisation_energies": [4.3e-16, 4.4e-16]}, "kT = 3 eV": {"value": 2.9e-15, "with_the_methods'_highest_and_lowest_ionisation_energies": [2.9e-15, 2.9e-15]}, "kT = 5 eV": {"value": 1.6e-14, "with_the_methods'_highest_and_lowest_ionisation_energies": [1.6e-14, 1.6e-14]}, "kT = 10 eV": {"value": 7.2e-14, "with_the_methods'_highest_and_lowest_ionisation_energies": [7.1e-14, 7.2e-14]}}, "on_G₀W₀'s_levels": {"G₀W₀_levels_[binding_eV,kinetic_eV,electrons,make-up]": [[8.7, 16.9, 1, "96% Se 4p"], [9.1, 17.2, 1, "96% Se 4p"], [9.5, 22.4, 1, "65% Se 4p, 34% C 2p"], [11.2, 25.5, 1, "87% C 2p"], [12.0, 22.8, 1, "68% C 2p, 29% Se 4p"], [12.3, 26.7, 2, "38% Se 4p, 36% C 2p"], [14.9, 31.5, 2, "58% C 2p, 26% H 1s"], [16.3, 28.3, 2, "62% C 2p, 25% H 1s"], [18.9, 30.9, 2, "32% C 2p, 28% H 1s"], [21.4, 23.7, 1, "46% Se 4s, 26% C 2p"], [22.2, 23.2, 1, "51% Se 4s, 24% C 2p"], [25.2, 35.9, 2, "60% C 2s"], [280.6, 435.5, 4, "99% C 1s", "DFT's"]], "BEB_cross_section_Å²": {"10 eV": 0.325, "12 eV": 1.05, "15 eV": 2.47, "20 eV": 4.66, "30 eV": 7.58, "50 eV": 9.56, "70 eV": 9.71, "100 eV": 9.12, "200 eV": 6.89, "500 eV": 3.89, "1000 eV": 2.32}, "its_peak": {"eV": 62, "Å²": 9.75}, "BEB_rate_coefficient_for_Maxwellian_electrons_m³_per_s": {"kT = 2 eV": 5.2e-16, "kT = 3 eV": 3.4e-15, "kT = 5 eV": 1.8e-14, "kT = 10 eV": 8.1e-14}, "agreement": "Its first level, at 8.71 eV, is 1% above ωB97M-V's vertical ionisation energy without its spin–orbit shift. Its peak is 10% above that on Hartree–Fock's levels, and its rate at kT = 3 eV is 17% above theirs."}, "in_ωB97M-V": {"dipole_moment_D": 1.79, "mean_polarisability_Å³": 8.27}, "atoms_in_ωB97X-D3(BJ)_Å": "Se 0.000 0.000 0.000; C 2.286 -1.619 -0.225; C 1.750 -0.523 0.334; H 3.312 -1.910 -0.019; H 1.706 -2.243 -0.897; H 2.341 0.093 1.005", "run_times": ["ωB97X-D3(BJ) relaxations of a neutral species, with its vibrations, and its single points in four functionals and with spin–orbit coupling, and its ions at that structure, its Hartree–Fock orbitals and its dipole in small fields, in PySCF (6 atoms): 354 s on 4 vCPUs (AMD EPYC).", "ωB97X-D3(BJ) single points of a neutral and its cation, with the neutral's Hartree–Fock orbitals and G0W0 levels, in PySCF (6 atoms): 36 s on 4 vCPUs (AMD EPYC)."]}